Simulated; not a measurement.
{"property": "cleavage", "host": "Cu3Sn", "host_structure": "D0a", "plane": "(0 0 1)", "series": ["The cleavage of D0a Cu3Sn", "The cleavage of D0a crystals on (0 0 1)"], "definition": "The work of separation is the energy to part the crystal at a cut, per unit area, and so is the sum of the two new faces' energies. The rigid one moves the two sides apart with no atom relaxed, and the traction is its slope with the opening. The cut is the one with the lowest relaxed work that was found in the plane's own cell, and the lowest work also counts any wider cell that was searched. Griffith's toughness is the stress intensity at which a sharp mode-I crack on this plane releases the lowest work, by anisotropic elasticity in plane strain. It is given as a range over the directions of the crack's front. It leaves out lattice trapping and plastic flow, so a ductile metal's real toughness is far higher. The z axis is the plane's normal, so a slab's upper face is (0 0 1).", "method": "r²SCAN in VASP 6.6.1 (a patched build), on 32 atoms that are 19.1 Å thick, in a cell of 4.28 × 5.47 Å, with about 12.5 Å of vacuum once they're apart. The learned potential PET-MAD ranked 15 cuts of the plane's own cell, and searched the lowest for other forms, in 92 relaxations from shakes and bursts of heat. It searched 3 doubled cells likewise, for reconstructions and stepped cuts, in 387 more. r²SCAN then relaxed the starts that are listed, and every value and structure here is DFT's. No atom was added or removed, and a reconstruction of a longer period would be missed. Proposed forms in which a layer peels off were left out, since in a metastable crystal they begin another phase. So were clean faces on which the search's heat or hard shakes had put an atom on another element's site, or sunk one metal below another, which takes diffusion. The slab's middle, with 8 of its atoms, was held as in the crystal. The rest was relaxed on 32 k-points, and the energy is on 64 k-points, with Methfessel–Paxton smearing of 0.2 eV and, where its faces differ, a dipole correction. A relaxation had that only if the slab has a gap and its two vacuum levels differ by over 1 eV. The closed cell has the same points in the plane, and its cut was opened by lengthening its third vector, with fewer points along that as it opens, which can move the curve's tail by up to 3% of the work. All values are from plane waves to 600 eV and the PAW datasets Cu_GW and Sn_d_GW. Stresses were corrected for the basis's Pulay stress. The clean cells were run without spin. PBEsol, RPBE and r²SCAN+rVV10 repeated the key energies, and the traction at r²SCAN's peak, as single points on its structures, strained to their own lattices, but for r²SCAN+rVV10, which is on r²SCAN's. The other functionals had the starting moments of r²SCAN's magnetic states, and tried no others. Bader's charges are from critic2. Neighbours are listed out to 3.14 Å, or to 1.22 times the nearest one's distance if that is more, and gaps are those on the k-mesh. There is no spin–orbit coupling, zero-point motion or temperature.", "known_errors": "The main method missed its check against published measurements, most of them taken from abstracts or at second hand: Griffith's toughness was off by 64% (1.3 MPa√m) at the median of 12 measured planes of metallic crystals, and too low in 9, as plastic flow adds to the real one, and the order was right in 60% of the pairs whose measurements differ by over 30%. The plane of lowest toughness was one that is seen to cleave most readily in 36 of 47 crystals. In a sample of planes, a finer k-mesh or a thicker slab moved the work by under 1%, but by 3% where a face reconstructs deeply. Single points in a second code, our DFT code, on the same structures gave most works within 2%, and all within about 4%. With dispersion a slab still attracts its images: twice the vacuum raised such functionals' works by up to 0.013 J/m², which is 3% of a layered crystal's. A harder search of the wider cells was then added wherever a wider form competes, except in metallic elements, but such a plane may have a still lower one. The traction is that of the cut of the lowest rigid work, and on the learned potential another cut's peak is over 10% lower in 4% of planes.", "rigid_work_of_separation_J_per_m2": {"r2SCAN": 1.788, "PBEsol": 2.01, "RPBE": 1.245, "r2SCAN+rVV10": 2.32}, "relaxed_work_of_separation_J_per_m2": {"r2SCAN": 1.707, "PBEsol": 1.934, "RPBE": 1.175, "r2SCAN+rVV10": 2.25}, "agreement_on_the_lowest_work": "The methods span 1.07 J/m², or 61% of their mean size.", "peak_traction_GPa": {"r2SCAN": 11.8, "PBEsol": 13.2, "RPBE": 9.33, "r2SCAN+rVV10": 13.3}, "agreement_on_the_traction": "The methods span 3.97 GPa, or 33% of their mean size.", "opening_at_the_peak_r2SCAN_ang": 0.51, "Griffith_toughness_r2SCAN_MPa_sqrt_m": [0.439, 0.471], "stiffness_along_the_normal_r2SCAN_GPa": 154, "cut": {"bonds_broken_in_the_cell": "4 Cu–Sn of 2.74 Å, 4 Cu–Sn of 2.76 Å, 4 Cu–Cu of 2.95 Å", "outermost_atoms": "1 Sn on both faces", "gap_between_its_atomic_planes_ang": 1.51, "bonds_broken_per_nm2": 51.2, "rigid_work_per_broken_bond_r2SCAN_eV": 0.22}, "perfect_crystal_r2SCAN": {"space_group": "Pmmn (59)", "conventional_cell_to_which_the_indices_refer": {"a_ang": 5.471, "b_ang": 4.285, "c_ang": 4.781}, "atoms": [{"element": "Sn", "neighbours_ang": "4 Cu at 2.703, 4 Cu at 2.739, 2 Cu at 2.745, 2 Cu at 2.758", "bader_charge_e": 0.27}, {"element": "Cu", "neighbours_ang": "2 Cu at 2.575, 4 Cu at 2.625, 4 Sn at 2.744, 2 Cu at 2.954", "bader_charge_e": -0.09}, {"element": "Cu", "neighbours_ang": "1 Cu at 2.575, 2 Cu at 2.606, 2 Cu at 2.625, 1 Cu at 2.702, 2 Sn at 2.703, 1 Sn at 2.734, 1 Sn at 2.758, 1 Cu at 2.769, 1 Cu at 2.954", "bader_charge_e": -0.09}]}, "starts_on_the_coarser_mesh_r2SCAN": [{"start": "the rigid cut", "work_J_per_m2": 1.71, "ended": "as the one given"}, {"start": "the rigid cut", "cut": {"bonds_broken_in_the_cell": "4 Cu–Cu of 2.58 Å, 4 Cu–Cu of 2.61 Å, 4 Cu–Sn of 2.73 Å", "outermost_atoms": "2 Cu on both faces", "gap_between_its_atomic_planes_ang": 1.48}, "work_J_per_m2": 1.97}, {"start": "the potential's lowest", "cut": {"bonds_broken_in_the_cell": "4 Cu–Cu of 2.58 Å, 4 Cu–Cu of 2.61 Å, 4 Cu–Sn of 2.73 Å", "outermost_atoms": "2 Cu on both faces", "gap_between_its_atomic_planes_ang": 1.48}, "work_J_per_m2": 1.97}, {"start": "a shake of the best", "work_J_per_m2": 1.71}], "relaxed_slab_r2SCAN": {"work_function_eV": 4.57, "outermost_atoms_of_either_face": [{"element": "Sn", "depth_ang": 0.0, "moved_outwards_ang": 0.11, "moved_sideways_ang": 0.0, "neighbours_ang": "4 Cu at 2.733, 2 Cu at 2.773, 2 Cu at 2.802", "bader_charge_e": 0.22}, {"element": "Cu", "depth_ang": 0.45, "moved_outwards_ang": -0.14, "moved_sideways_ang": 0.0, "neighbours_ang": "2 Cu at 2.482, 4 Cu at 2.583, 2 Sn at 2.773", "bader_charge_e": -0.03}, {"element": "Cu", "depth_ang": 0.97, "moved_outwards_ang": 0.03, "moved_sideways_ang": 0.01, "neighbours_ang": "1 Cu at 2.563, 2 Cu at 2.583, 2 Cu at 2.621, 1 Cu at 2.691, 2 Sn at 2.733, 1 Sn at 2.745, 1 Cu at 2.780", "bader_charge_e": -0.1}, {"element": "Cu", "depth_ang": 2.48, "moved_outwards_ang": 0.0, "moved_sideways_ang": 0.05, "neighbours_ang": "1 Cu at 2.482, 2 Cu at 2.590, 1 Cu at 2.608, 2 Cu at 2.621, 2 Sn at 2.725, 1 Sn at 2.747, 1 Sn at 2.802, 1 Cu at 2.863, 1 Cu at 2.961", "bader_charge_e": -0.1}], "structure": {"cell_ang": [[4.285, 0.0, 0.0], [0.0, 5.471, 0.0], [0.0, 0.0, 30.1]], "atoms_ang": ["Sn 0.000 0.000 6.142", "Cu 0.000 2.735 6.595", "Cu -2.142 1.390 7.115", "Cu -2.142 4.081 7.115", "Cu 0.000 1.304 8.623", "Cu 0.000 4.167 8.623", "Cu -2.142 0.000 9.268", "Sn -2.142 2.735 9.508", "Sn 0.000 0.000 11.040", "Cu 0.000 2.735 11.214", "Cu -2.142 1.392 11.918", "Cu -2.142 4.079 11.918", "Cu 0.000 1.351 13.408", "Cu 0.000 4.120 13.408", "Cu -2.142 0.000 14.096", "Sn -2.142 2.735 14.302", "Sn 0.000 0.000 15.812", "Cu 0.000 2.735 16.018", "Cu -2.142 1.385 16.706", "Cu -2.142 4.086 16.706", "Cu 0.000 1.343 18.196", "Cu 0.000 4.128 18.196", "Cu -2.142 0.000 18.900", "Sn -2.142 2.735 19.074", "Sn 0.000 0.000 20.606", "Cu 0.000 2.735 20.846", "Cu -2.142 1.432 21.491", "Cu -2.142 4.039 21.491", "Cu 0.000 1.345 22.999", "Cu 0.000 4.126 22.999", "Cu -2.142 0.000 23.519", "Sn -2.142 2.735 23.972"]}}, "run_times": ["r²SCAN relaxation of the crystal, in VASP (8 atoms): 1,254 s on 32 vCPUs (AMD EPYC).", "a search of cuts and their faces on the learned potential PET-MAD (32 atoms): 262 s on 16 vCPUs (AMD EPYC).", "r²SCAN relaxation of a slab, in VASP, 3 runs (32 atoms): 1,372 to 2,793 s each on 32 vCPUs (AMD EPYC).", "r²SCAN relaxation of a slab, from a shake, in VASP (32 atoms): 3,313 s on 32 vCPUs (AMD EPYC).", "r²SCAN single point of a slab, in VASP, 4 runs (32 atoms): 783 to 2,055 s each on 32 vCPUs (AMD EPYC).", "r²SCAN single point of the closed cell, in VASP (32 atoms): 1,176 s on 32 vCPUs (Intel Xeon).", "r²SCAN single point of a partly opened cut, in VASP, 11 runs (32 atoms): 546 to 2,674 s each on 32 vCPUs (AMD EPYC, Intel Xeon).", "PBEsol relaxation of the crystal, in VASP (8 atoms): 217 s on 32 vCPUs (AMD EPYC).", "PBEsol single point of the closed cell, in VASP (32 atoms): 1,184 s on 32 vCPUs (AMD EPYC).", "PBEsol single point of a slab, in VASP, 2 runs (32 atoms): 697 to 1,027 s each on 32 vCPUs (AMD EPYC, Intel Xeon).", "PBEsol single point of a partly opened cut, in VASP (32 atoms): 903 s on 32 vCPUs (AMD EPYC).", "RPBE relaxation of the crystal, in VASP (8 atoms): 342 s on 32 vCPUs (AMD EPYC).", "RPBE single point of the closed cell, in VASP (32 atoms): 956 s on 32 vCPUs (AMD EPYC).", "RPBE single point of a slab, in VASP, 2 runs (32 atoms): 964 to 1,008 s each on 32 vCPUs (AMD EPYC).", "RPBE single point of a partly opened cut, in VASP (32 atoms): 773 s on 32 vCPUs (AMD EPYC).", "r²SCAN+rVV10 single point of the closed cell, in VASP (32 atoms): 1,923 s on 32 vCPUs (AMD EPYC).", "r²SCAN+rVV10 single point of a slab, in VASP, 2 runs (32 atoms): 989 to 2,883 s each on 32 vCPUs (AMD EPYC).", "r²SCAN+rVV10 single point of a partly opened cut, in VASP (32 atoms): 2,250 s on 32 vCPUs (AMD EPYC).", "a search of faces in a wider cell on the learned potential PET-MAD, 4 runs (64 atoms): 532 to 930 s each on 16 vCPUs (AMD EPYC, Intel Xeon).", "r²SCAN phonons and stiffness of the unstrained crystal, in VASP (32 atoms): 18,027 s on 32 vCPUs (AMD EPYC)."]}